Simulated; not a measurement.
{"formula": "LaRhPdP2", "space_group": "P4/nmm", "property": "magnetic moments under pressure", "method": {"name": "r²SCAN, from cells of slightly less and more volume with the shape and atoms relaxed, at 0 K", "program": "dft", "known_error": "In our tests of r²SCAN on three strongly magnetic metals, the net moment's fall with pressure was within 12% of the measured one in two of them, but three times too small in YFe₂, and in 29 crystals whose d ln m/d ln V was 1 or more, another meta-GGA found no magnetic order in half, and typically differed by a factor of two in the rest."}, "notes": ["The remaining notes are on the crystal's structure and ground state.", "r²SCAN can give a metal moments that are too large, or that the real one lacks, and can choose the wrong order."], "caution": "The crystal's structure or ground state is in some doubt; see the notes after the results.", "structure": {"origin_choice": 2, "cell": {"a": 4.244, "c": 9.721}, "sites": [["La", "2c", 0.25, 0.25, 0.2543], ["Pd", "2c", 0.25, 0.25, 0.6189], ["Rh", "2a", 0.75, 0.25, 0], ["P", "2b", 0.75, 0.25, 0.5], ["P", "2c", 0.25, 0.25, 0.8722]], "relaxed_in": "r²SCAN", "starting_structure": "a guess, made by putting other elements into a known structure and scaling its cell"}, "values": {"log_moment_slope_with_log_volume": 2.45, "hydrostatic_bulk_modulus_GPa": 142}, "ground_state": {"method": "r²SCAN", "program": "dft", "energy_above_hull_meV_per_atom": 102, "magnetic_order": "antiferromagnetic", "kind_of_order_is_decided_in_this_method": false}, "notes_on_the_results": {"notes": ["With 2% less and more volume (steps of 0.02 in ln V), and the shape and atoms relaxed, in the same magnetic order, the pressure changes by +2.97 and −2.70 GPa, which is a bulk modulus of 142 GPa. Each 1% of volume changes a by 0.36% and c by 0.28%.", "The integral of the spin density's size, which is 0.10 μB per atom, changes by −5.03% when squeezed and by +4.77% when stretched, so d ln m/d ln V is 2.45.", "The remaining notes are on the crystal's structure and ground state.", "The crystal lies 102 meV per atom above another structure of this formula, one built by analogy with a form of LaRhPdAs₂, in space group P4/nmm too but with its atoms arranged differently.", "The magnetic order is undecided, since the lowest states are too close to rank with confidence.", "The ground state leaves out spin–orbit coupling, which is strong on Rh, and can change or remove the moments, and with them the order and any gap."]}, "run_times": {"this_property": ["r²SCAN relaxation in a fixed cell, 5 runs (20 atoms, 256 k-points, spin-polarised): from 15 s (1 step) to 58 s (3 steps) on 16 vCPUs, summing to 3.6 min."]}}